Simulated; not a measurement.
{"formula": "Sc3Rh2In", "space_group": "P4/mmm", "property": "orbital make-up of the electronic states", "method": {"name": "r²SCAN, with Löwdin's projections of the states", "program": "our DFT code", "known_error": "In our tests on 61 crystals, our DFT code and VASP agreed within 0.05 eV on a centre and 1 point on a share nine times in ten, but another choice of orbitals often changes a share by 10 to 60% of itself, and typically moves a centre by 0.1 eV, or by 0.3 for an early metal's d and 0.7 for a metal's p."}, "notes": ["Our DFT code projects the states on free atoms' orbitals, made orthogonal by Löwdin's method, and our own script averages over energy, so counts and shares are approximate.", "A shell's centre is the mean energy of the middle 80% of its filled states, over all its element's atoms, and its marks are the means around their 10% and 90% points. Its count includes its share of the bonds, so a formally empty shell has one too.", "Energies are from the Fermi level, and states are counted down to −12 eV, or −17 for Sc 3d, In 5s and In 5p. A shell may have gaps between its marks, so its centre is a mean and needn't be a level. Weight in a distant band can pull a mark far out, and the centre too.", "Densities of states are of both spins, and are converged to about 5%, except beside narrow peaks and in dips. Those at the Fermi level are averaged over about 0.1 eV, so beside a steep edge they take in its tail.", "The rest of the states lies in shells that aren't named, such as most elements' outer s, or in no orbital, as between the atoms. Most metals' empty p shells aren't projected on, so their neighbours' counts and shares take in part of that weight.", "The d shell of Sc is wide enough to take in part of the neighbours' states, so its weight in the filled states and at the Fermi level can be too high.", "These states are calculated without spin–orbit coupling, which would split In 5p."], "values": {"filled_shells": {"Sc 3d": {"electrons_per_atom": 1.8, "centre_eV": -2.47, "lower_mark_eV": -4.3, "upper_mark_eV": -0.6}, "Rh 4d": {"electrons_per_atom": 8.4, "centre_eV": -3.02, "lower_mark_eV": -4.1, "upper_mark_eV": -1.9}, "In 5s": {"electrons_per_atom": 1.2, "centre_eV": -5.86, "lower_mark_eV": -8.2, "upper_mark_eV": -2.5}, "In 5p": {"electrons_per_atom": 2.5, "centre_eV": -2.6, "lower_mark_eV": -6.3, "upper_mark_eV": -0.6}}, "states_at_the_fermi_level_per_eV_per_atom": 0.44, "mean_states_per_eV_per_atom_in_ranges_from_the_fermi_level": {"−1.5 to 0 eV": 0.45, "−0.3 to 0 eV": 0.29, "0 to 0.3 eV": 0.6, "0 to 1.5 eV": 0.96}, "shares_at_the_fermi_level_percent": {"Sc 3d": 50, "Rh 4d": 23, "In 5p": 14, "In 5s": 2, "the rest": 11}, "states_at_the_fermi_level_per_eV_per_atom_of_its_element": {"Sc 3d": 0.44, "Rh 4d": 0.3, "In 5s": 0.04, "In 5p": 0.37}}, "structure": {"cell": {"a": 3.175, "c": 11.083}, "sites": [["Sc", "1a", 0, 0, 0], ["Sc", "2g", 0, 0, 0.2961], ["Rh", "2h", 0.5, 0.5, 0.151], ["In", "1d", 0.5, 0.5, 0.5]], "relaxed_in": "r²SCAN", "starting_structure": "a calculated one from the Alexandria database"}, "ground_state": {"method": "r²SCAN", "program": "our DFT code", "energy_above_hull_meV_per_atom": 20, "magnetic_order": "none"}, "notes_on_the_results": {"notes": ["Within 1.5 eV of the Fermi level the density of states, per eV and atom and averaged over about 0.1 eV, is highest (1.43) at +1.40 eV. Within 1.5 eV of the Fermi level it is lowest (0.25) at −0.20 eV."]}, "run_times": {"this_property": ["Our DFT code, r²SCAN single point with density of states (6 atoms, 484 k-points, 2,646-point k-mesh for the density of states): 30 s on 4 vCPUs (AMD EPYC)."]}}